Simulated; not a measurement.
{"material": "amorphous SiO₂/largely crystalline HfO₂ with an oxide layer of 75% Ba and 25% V", "family": "dipole layers between amorphous silica and largely crystalline hafnia", "design": {"dopant": "V", "codopant": "Ba", "share": 75}, "added_cations_1e14_per_cm2": {"Ba": 5.44, "V": 1.81}, "method": "Learned potentials made this structure. NEP89 quenched the two films, and PET-MAD relaxed them, and then, with every mass set to 25 u, melted the middle of the stack at 5000 K, held it at 3200 K for 4.5 ps, cooled it to 1400 K in 9 ps and then to 100 K, and relaxed it. r²SCAN at 500 eV (PAW, Γ point, dipole correction) then relaxed it for up to 12 steps, towards 0.12 eV/Å. Atoms tagged 0 stayed where the potentials put them, and those tagged 2 moved as one body. The undoped stacks' and crystalline oxides' values were calculated beforehand in the DFT code, with the same PAW files. A threshold shift is the vacuum step of a blank, which is the same stack with a layer of HfO₂, less this stack's.", "check_against_measurements": "This method missed its check: for six elements, differences between mean shifts were 0.32 V off, where 0.25 was allowed and predicting no change gives 0.44. That supports a large change's direction, and not its size. The other quantities are unchecked. No measured shift was compared for Ba. No measured shift was compared for V.", "limits": "There is no silicon channel, gate metal or fixed charge, and the layer was put at the interface by hand. The potentials have no explicit long-range electrostatics. PET-MAD's energies favour large dipoles more than r²SCAN's do, so it probably exaggerates differences between layers. The slab's free faces can set its gap. The melt's height is fixed by an assumed volume for each oxide, which the added thickness mostly repeats.", "note": "This is one small glass. Its step scatters from glass to glass by 0.6 to 1.2 V, depending on the layer, so only the mean of many is a prediction. A state's shares are as the DFT code divides it among the atoms, and another division would give other shares.", "zero_of_the_shifts": "The blank only adds HfO₂ to HfO₂, which should shift nothing, yet its vacuum step lies 0.26 ± 0.05 V from that of the stack with no layer, for an unknown cause. So the zero of these shifts is unsure by about that much, and those from the blank were mostly more negative than the measured ones.", "threshold_shift_of_all_cells_V": {"mean": -1.229, "standard_error": 0.091, "cells": 128, "mean_from_the_stack_with_no_layer": -0.965}, "r2SCAN": {"vacuum_step_hafnia_less_silica_eV": 0.974, "slab_gap_eV": 1.993, "highest_filled_state_shares": {"Si": 0.0, "O": 0.95, "Hf": 0.05, "Ba": 0.0, "V": 0.0}, "lowest_empty_state_shares": {"Si": 0.01, "O": 0.29, "Hf": 0.01, "Ba": 0.01, "V": 0.69}, "threshold_shift_V": -3.056, "largest_force_left_eV_per_angstrom": 0.112, "dopants": {"Ba": {"effective_coordination_number": 5.9, "oxygen_bond_angstrom": 2.733, "share_of_its_oxygens_on_Si": 0.52, "share_of_its_oxygens_on_Hf": 0.48}, "V": {"effective_coordination_number": 3.71, "oxygen_bond_angstrom": 1.705, "share_of_its_oxygens_on_Si": 0.14, "share_of_its_oxygens_on_Hf": 0.43}}, "Si_O_Si_bridges": 42, "oxygens_on_one_Si": 11, "O_O_bonds": 0}, "structure_from_the_learned_potentials": {"cell_angstrom": [10.5, 10.5, 30.0], "elements": "Si Si Si O O Si O Si O O O O O Si O Si O Si O O O Si O O Si O O O O O Si Si Si O Si Si O Si O O O O Si O Si O O O O O Si Si O O O Si Si O O O Si O O Si O O O O O O O O Hf O O O Hf O O O O O O O O O O O Hf Hf O O O O Hf O Hf Hf Hf Hf Hf O O O O Hf O Hf O Hf Hf O O O O Hf O O Hf O Hf Hf Hf O O Hf Hf O Hf Hf O O O O Hf O O O O O O O O O O O Ba O O Ba V O O O O Ba V O O O Ba Ba Ba", "tags": "1000001001111010101000100000111111001100000110100011111111101111011010001222122122122221111112211121212112121222112111222112211122122121112212211111111111111111111", "positions_angstrom": [[4.482, 5.95, 11.937], [4.351, 6.326, 8.928], [2.448, 8.462, 8.079], [2.838, 4.144, 6.239], [7.627, 9.33, 5.381], [5.653, 1.527, 7.828], [5.221, 0.701, 9.129], [7.677, 0.293, 6.075], [6.146, 0.677, 6.509], [0.669, 4.78, 12.62], [6.866, 7.865, 11.716], [3.94, 6.299, 10.467], [4.497, 7.41, 12.688], [7.079, 5.138, 6.181], [9.483, 8.757, 10.03], [1.261, 4.443, 6.489], [1.907, 4.356, 10.397], [0.442, 7.311, 6.43], [4.695, 9.132, 10.714], [1.574, 8.473, 6.695], [0.241, 3.421, 5.687], [9.214, 2.897, 6.004], [8.656, 5.758, 12.341], [8.537, 1.519, 5.345], [8.112, 7.9, 6.011], [5.745, 7.101, 8.769], [7.882, 7.853, 7.632], [10.353, 6.924, 7.88], [9.711, 3.734, 10.196], [7.991, 10.392, 11.837], [10.488, 7.63, 9.393], [9.362, 10.238, 10.87], [7.389, 6.361, 11.551], [0.076, 6.202, 10.335], [7.291, 6.694, 8.621], [4.309, 4.074, 6.917], [7.196, 1.016, 14.13], [5.449, 8.58, 12.031], [3.362, 9.729, 8.427], [4.557, 2.524, 7.23], [8.149, 4.062, 5.62], [8.451, 0.153, 7.493], [8.473, 1.536, 8.362], [0.109, 0.03, 11.782], [4.055, 10.333, 9.788], [7.405, 5.312, 7.773], [1.449, 8.338, 9.38], [3.285, 7.091, 7.993], [7.002, 2.208, 8.431], [9.685, 7.836, 5.577], [7.388, 10.083, 13.343], [10.272, 6.062, 12.108], [7.925, 6.324, 10.027], [4.981, 2.346, 11.852], [7.425, 0.588, 19.375], [3.609, 1.629, 12.15], [1.068, 1.977, 17.297], [8.973, 0.975, 9.812], [6.678, 6.414, 15.554], [4.376, 4.826, 8.352], [2.072, 4.211, 11.991], [6.054, 5.415, 11.834], [2.289, 2.674, 12.358], [0.461, 4.458, 9.634], [0.984, 4.418, 8.108], [3.142, 0.675, 10.81], [3.363, 5.025, 12.605], [9.368, 2.627, 7.602], [10.175, 7.86, 16.138], [7.318, 6.586, 5.447], [1.026, 5.926, 5.851], [5.529, 4.662, 5.992], [0.849, 9.824, 20.418], [3.719, 6.388, 22.833], [6.207, 1.142, 24.592], [3.72, 9.888, 22.834], [6.074, 9.934, 20.419], [6.249, 6.389, 22.635], [1.002, 6.384, 22.656], [5.177, 4.804, 20.825], [6.206, 4.64, 24.589], [3.407, 1.135, 24.653], [1.857, 9.846, 15.262], [8.646, 8.136, 24.655], [0.961, 4.635, 24.612], [6.206, 8.145, 24.585], [8.976, 2.882, 22.841], [6.241, 3.554, 15.3], [3.452, 8.11, 19.034], [8.182, 7.927, 15.947], [4.909, 8.243, 21.0], [0.102, 6.485, 18.849], [0.17, 4.554, 20.994], [6.248, 9.896, 22.631], [2.258, 6.386, 24.236], [4.27, 5.03, 16.813], [4.248, 4.63, 19.01], [1.132, 6.364, 20.529], [10.094, 1.133, 23.135], [1.064, 9.135, 16.897], [7.499, 9.887, 24.22], [2.215, 8.151, 20.626], [1.003, 9.887, 22.655], [2.79, 3.331, 19.776], [2.621, 1.494, 17.559], [2.258, 2.884, 24.235], [7.677, 9.728, 16.67], [10.091, 4.633, 23.138], [8.15, 8.95, 14.115], [7.499, 6.386, 24.222], [2.258, 9.886, 24.236], [8.976, 9.884, 22.839], [10.241, 8.03, 21.025], [5.034, 1.1, 20.982], [6.251, 2.885, 22.633], [0.993, 2.693, 20.524], [2.187, 0.965, 20.601], [1.907, 9.684, 18.703], [7.499, 2.883, 24.222], [3.406, 8.136, 24.652], [4.838, 4.638, 23.116], [3.732, 1.41, 19.357], [6.199, 6.626, 20.525], [1.003, 2.88, 22.653], [3.722, 2.887, 22.837], [8.916, 7.433, 19.389], [8.684, 0.322, 17.88], [1.069, 3.025, 16.082], [4.836, 8.14, 23.114], [4.839, 1.138, 23.115], [2.637, 7.853, 17.175], [0.962, 8.137, 24.613], [8.645, 4.633, 24.653], [7.933, 7.289, 17.747], [10.092, 8.136, 23.138], [4.625, 9.928, 18.905], [10.207, 1.097, 20.992], [7.38, 8.38, 20.368], [0.963, 1.137, 24.612], [8.649, 1.132, 24.654], [0.117, 0.646, 16.886], [8.976, 6.385, 22.843], [3.405, 4.637, 24.65], [7.949, 5.805, 20.144], [8.755, 3.156, 14.196], [8.173, 2.023, 16.641], [2.004, 9.039, 12.747], [0.224, 7.401, 12.721], [0.285, 2.542, 18.619], [1.334, 5.541, 16.804], [7.594, 2.465, 15.131], [6.679, 4.716, 17.769], [5.784, 9.697, 13.126], [5.026, 6.688, 18.892], [5.035, 2.772, 18.693], [7.322, 3.124, 20.206], [5.94, 5.047, 16.371], [2.646, 5.931, 19.28], [9.825, 9.428, 18.812], [3.386, 0.725, 13.451], [7.432, 2.771, 11.507], [0.537, 1.51, 14.114], [4.217, 0.246, 15.788]]}, "structure_after_r2SCAN": {"cell_angstrom": [10.5, 10.5, 30.0], "elements": "Si Si Si O O Si O Si O O O O O Si O Si O Si O O O Si O O Si O O O O O Si Si Si O Si Si O Si O O O O Si O Si O O O O O Si Si O O O Si Si O O O Si O O Si O O O O O O O O Hf O O O Hf O O O O O O O O O O O Hf Hf O O O O Hf O Hf Hf Hf Hf Hf O O O O Hf O Hf O Hf Hf O O O O Hf O O Hf O Hf Hf Hf O O Hf Hf O Hf Hf O O O O Hf O O O O O O O O O O O Ba O O Ba V O O O O Ba V O O O Ba Ba Ba", "tags": "1000001001111010101000100000111111001100000110100011111111101111011010001222122122122221111112211121212112121222112111222112211122122121112212211111111111111111111", "positions_angstrom": [[4.519, 5.996, 11.944], [4.351, 6.326, 8.928], [2.448, 8.462, 8.079], [2.838, 4.144, 6.239], [7.627, 9.33, 5.381], [5.653, 1.527, 7.828], [5.256, 0.654, 9.095], [7.677, 0.293, 6.075], [6.146, 0.677, 6.509], [0.721, 4.858, 12.602], [6.882, 7.902, 11.633], [3.96, 6.331, 10.471], [4.55, 7.452, 12.695], [7.079, 5.138, 6.181], [9.485, 8.764, 9.985], [1.261, 4.443, 6.489], [1.94, 4.409, 10.386], [0.442, 7.311, 6.43], [4.682, 9.19, 10.752], [1.574, 8.473, 6.695], [0.241, 3.421, 5.687], [9.214, 2.897, 6.004], [8.685, 5.794, 12.326], [8.537, 1.519, 5.345], [8.112, 7.9, 6.011], [5.745, 7.101, 8.769], [7.882, 7.853, 7.632], [10.353, 6.924, 7.88], [9.751, 3.727, 10.206], [8.028, 10.427, 11.762], [10.495, 7.63, 9.392], [9.404, 10.251, 10.832], [7.413, 6.395, 11.544], [0.08, 6.187, 10.293], [7.291, 6.694, 8.621], [4.309, 4.074, 6.917], [7.312, 1.04, 14.074], [5.494, 8.623, 12.033], [3.362, 9.729, 8.427], [4.557, 2.524, 7.23], [8.149, 4.062, 5.62], [8.451, 0.153, 7.493], [8.473, 1.536, 8.362], [0.174, 0.033, 11.703], [4.057, 10.355, 9.777], [7.405, 5.312, 7.773], [1.459, 8.325, 9.378], [3.285, 7.091, 7.993], [7.002, 2.208, 8.431], [9.685, 7.836, 5.577], [7.498, 10.114, 13.293], [10.294, 6.1, 12.075], [7.941, 6.316, 10.014], [5.003, 2.438, 11.694], [7.685, 0.664, 19.197], [3.661, 1.69, 12.056], [1.334, 2.036, 17.135], [9.022, 0.992, 9.779], [6.973, 6.498, 15.355], [4.376, 4.826, 8.352], [2.115, 4.265, 11.981], [6.082, 5.456, 11.838], [2.346, 2.726, 12.32], [0.483, 4.481, 9.644], [0.984, 4.418, 8.108], [3.138, 0.766, 10.712], [3.394, 5.08, 12.613], [9.368, 2.627, 7.602], [10.445, 7.841, 15.998], [7.318, 6.586, 5.447], [1.026, 5.926, 5.851], [5.529, 4.662, 5.992], [1.1, 9.923, 20.277], [3.925, 6.475, 22.66], [6.412, 1.229, 24.419], [3.925, 9.975, 22.662], [6.327, 10.025, 20.244], [6.454, 6.476, 22.463], [1.207, 6.471, 22.484], [5.406, 4.886, 20.66], [6.411, 4.727, 24.417], [3.612, 1.221, 24.48], [2.064, 9.806, 15.146], [8.852, 8.223, 24.483], [1.166, 4.722, 24.44], [6.412, 8.232, 24.413], [9.181, 2.968, 22.668], [6.516, 3.641, 15.08], [3.721, 8.186, 18.938], [8.468, 7.985, 15.82], [5.118, 8.334, 20.79], [0.335, 6.602, 18.679], [0.401, 4.641, 20.797], [6.454, 9.982, 22.459], [2.464, 6.472, 24.063], [4.606, 5.088, 16.695], [4.468, 4.703, 18.874], [1.345, 6.466, 20.375], [10.299, 1.22, 22.963], [1.291, 9.149, 16.826], [7.705, 9.973, 24.047], [2.44, 8.245, 20.495], [1.208, 9.973, 22.482], [2.985, 3.406, 19.542], [2.889, 1.564, 17.358], [2.463, 2.971, 24.063], [8.074, 9.856, 16.466], [10.296, 4.72, 22.965], [8.313, 8.963, 13.965], [7.704, 6.473, 24.05], [2.463, 9.972, 24.064], [9.181, 9.971, 22.666], [10.454, 8.13, 20.846], [5.264, 1.171, 20.796], [6.456, 2.971, 22.46], [1.221, 2.776, 20.367], [2.432, 1.069, 20.457], [2.205, 9.786, 18.574], [7.704, 2.97, 24.049], [3.612, 8.222, 24.479], [5.043, 4.725, 22.944], [3.969, 1.483, 19.189], [6.43, 6.711, 20.373], [1.209, 2.967, 22.481], [3.927, 2.974, 22.664], [9.13, 7.525, 19.236], [8.991, 0.438, 17.738], [1.294, 3.096, 15.927], [5.042, 8.226, 22.941], [5.044, 1.225, 22.943], [2.893, 7.918, 17.054], [1.168, 8.224, 24.44], [8.85, 4.72, 24.481], [8.075, 7.48, 17.62], [10.297, 8.223, 22.965], [4.902, 10.016, 18.699], [10.427, 1.181, 20.804], [7.624, 8.463, 20.258], [1.168, 1.224, 24.44], [8.854, 1.219, 24.482], [0.414, 0.696, 16.706], [9.182, 6.472, 22.671], [3.611, 4.724, 24.478], [8.17, 5.891, 19.943], [8.972, 3.105, 13.942], [8.487, 2.147, 16.476], [2.082, 9.056, 12.711], [0.22, 7.494, 12.557], [0.517, 2.55, 18.452], [1.606, 5.588, 16.708], [7.83, 2.521, 14.987], [7.13, 4.751, 17.492], [5.888, 9.712, 13.131], [5.283, 6.738, 18.72], [5.285, 2.866, 18.555], [7.573, 3.208, 20.063], [6.264, 5.126, 16.195], [2.887, 6.035, 19.164], [10.118, 9.505, 18.604], [3.511, 0.741, 13.324], [7.498, 2.815, 11.525], [0.696, 1.484, 14.071], [4.421, 0.111, 15.71]]}, "run_times": ["melt and quench of 2 cells with the learned potential PET-MAD, 64 runs (163 atoms): 2,195 to 5,053 s each on 4 vCPUs (AMD EPYC, Intel Xeon).", "r²SCAN relaxation, 128 runs (163 atoms): 127 to 901 s each on 16 vCPUs (AMD EPYC, Intel Xeon).", "HSE06 single point, 4 runs (163 atoms): 440 to 866 s each on 16 vCPUs (AMD EPYC, Intel Xeon)."]}